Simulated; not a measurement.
{"formula": "Pd3Sn4", "space_group": "C2/m", "property": "surface energy and work function", "of": {"face": "(0 0 1)", "termination": "PdSn, with Sn at 0.73 Å beneath it as cut"}, "method": {"name": "r²SCAN on a slab", "program": "dft", "known_error": "In our r²SCAN tests, work functions were 0.2 eV too low on average and up to 0.7 (37 faces of 16 crystals), and five elements' mean surface energies within 21% of measurement; compounds' are untested."}, "notes": ["The surface stress is rough: in our test on one face of a metal, it went from 0.8 to 1.9 N/m with the mesh and the thickness.", "The cut breaks 18.5 Sn–Sn (2.95 to 3.44 Å), 14.8 Pd–Sn (2.87 to 2.92 Å) and 7.4 Pd–Pd (2.84 Å) bonds per nm², for the two new faces together.", "The slab is bare and stoichiometric. A learned potential (PET-OMat) chose its cut and starting positions, from which r²SCAN relaxed it. A reconstruction may have been missed, and no other thickness was tried.", "The values leave out spin–orbit coupling."], "structure": {"cell": {"a": 12.745, "b": 4.234, "c": 5.51, "beta": 104.17}, "sites": [["Pd", "2a", 0, 0, 0], ["Pd", "4i", 0.2175, 0, 0.3261], ["Sn", "4i", 0.1737, 0, 0.8134], ["Sn", "4i", 0.4302, 0, 0.6778]], "relaxed_in": "r²SCAN", "starting_structure": "a calculated one from the Alexandria database", "slab": {"atoms": 21, "thickness_A": 16.0, "surface_cell": {"a": 4.23, "b": 6.71, "gamma": 71.6}}}, "values": {"surface_energy_J_per_m2": 0.87, "work_function_eV": 4.4, "tensile_surface_stress_averaged_over_directions_N_per_m": 0.6, "outer_atoms_move_out_from_slab_middle_A": {"Sn": -0.1, "Pd": -0.14}}, "ground_state": {"method": "r²SCAN", "program": "dft", "energy_above_hull_meV_per_atom": 8, "magnetic_order": "none"}, "run_times": {"this_property": ["The learned potential PET-OMat, first guess at the structure, which DFT may not use (7 atoms): 9 s on 4 vCPUs (AMD EPYC).", "The learned potential PET-OMat, screening and relaxations of candidate slabs, 3 runs (at most 112 atoms): from 32 s (1 face) to 3.6 min (15 faces) on 16 vCPUs, summing to 4.8 min.", "r²SCAN relaxation in a fixed cell, 4 runs (cell with vacuum, 5 steps): from 65 s (35 atoms, 21 k-points) to 3.5 min (42 atoms, 35 k-points) on 16 vCPUs (Intel Xeon), summing to 7.3 min.", "r²SCAN single point, 8 runs: from 28 s (7 atoms, 13×13×13 k-mesh) to 2.9 min (42 atoms, 70 k-points, cell with vacuum) on 16 vCPUs (Intel Xeon), summing to 10 min.", "Together these used 6.0 vCPU-hours.", "These runs were for 4 cuts of its faces together."]}}